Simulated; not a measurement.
{"formula": "Cu3Si", "space_group": "Pmm2", "property": "optical response and colour of a metal", "method": {"name": "r²SCAN", "program": "dft", "known_error": "In our tests on 21 metals, its reflectance near 633 nm missed the measured one by 4 percentage points in the median, but by 19 to 28 in copper, TiN and AuAl₂, and in an earlier test by 38 in VN."}, "notes": ["The spectrum is that of independent particles, without local fields or spin–orbit coupling. The free electrons' damping isn't calculated, but taken as 0.1 eV. The transitions between bands are smeared by 0.1 eV, and their lifetimes, which would smooth peaks and dips, are left out.", "A reflectance is a flat surface's at normal incidence, and the colour is that of its mirror reflection in daylight. They and ε are means over polarisations. The film is free-standing and has that mean ε, and the sunlight is AM1.5G. The sphere is far smaller than the wavelength, and a value for a range is a mean over photon energy.", "r²SCAN puts the filled d bands of Cu too high, so any transitions from them begin too low, in a true metal by some tenths of an eV.", "The lowest plasmon is taken as the first energy at which ε₁ rises through zero with an ε₂ under 2, or under 5 if that zero is sharp. The strongest peak of energy loss can lie far higher. Over 8 eV ε₁ often grazes zero, so the plasmon can be many eV wide, and another zero could have counted. Its energy hasn't been tested against measurement."], "caution": "The crystal's structure or ground state is in some doubt; see the notes after the results.", "structure": {"cell": {"a": 2.647, "b": 4.039, "c": 4.375}, "sites": [["Cu", "1a", 0, 0, 0], ["Cu", "1b", 0, 0.5, 0.3393], ["Cu", "1c", 0.5, 0, 0.5089], ["Si", "1d", 0.5, 0.5, 0.8409]], "relaxed_in": "r²SCAN", "starting_structure": "a calculated one from the Alexandria database"}, "values": {"unscreened_plasma_energy_of_free_electrons_eV": 7.5, "least_unscreened_plasma_energy_over_polarisations_eV": 7.01, "polarisation_of_plasmon_and_onset": "along a", "lowest_plasmon_eV": 16.22, "interband_onset_eV": null, "reflectance_percent": {"450 nm": 57, "550 nm": 66, "633 nm": 73, "650 nm": 73}, "permittivity_at_633_nm": {"ε1": -17, "ε2": 18}, "interband_ε2": {"0.5 eV": 18, "0.75 eV": 22, "1 eV": 22, "1.25 eV": 29, "1.5 eV": 32, "2 eV": 16, "3 eV": 12, "5 eV": 7.5}, "plasmonic_quality_−ε1/ε2_at_633_nm": 0.94, "colour_CIELAB": {"L*": 85, "a*": 5, "b*": 8, "C*": 10}, "sunlight_absorbed_by_an_opaque_piece_percent": 30, "daylight_through_a_10_nm_film_percent": 29, "width_of_hyperbolic_range_eV": 0.0, "absorption_of_a_small_sphere_in_water_um2_per_um3": {"400 to 700 nm": 17, "700 to 1350 nm": 3.8}, "mean_interband_ε2_from_800_to_2500_nm": 25}, "ground_state": {"method": "r²SCAN", "program": "dft", "energy_above_hull_meV_per_atom": 75, "magnetic_order": "none"}, "notes_on_the_results": {"notes": ["The free electrons' plasma energy is 7.50 eV (7.8 along a, 7.6 along b and 7.0 along c). The plasmon is given for light polarised along a, where the crystal conducts best. That polarisation's ε₁ first rises through zero at 4.88 eV, but with an ε₂ of 6.9 that is too damped to count as a plasmon. The lowest zero that is sharp, or has little loss, is the plasmon at 16.22 eV.", "Up to 8 eV, the mean ε₂ of the transitions between bands has a local peak of 32 at 1.5 eV. For light polarised along a, the ε₂ of the transitions between bands is already over 1 at 0.3 eV, the lowest energy that is looked at, so no onset is given. A clear window, in which it stays under 1 just above the plasmon, is looked for only where the plasmon lies under 5 eV.", "At 633 nm, by axis, ε is −25 + 14i along a, −11 + 22i along b and −15 + 18i along c. Depending on the polarisation, it reflects 83% along a, 66% along b and 71% along c, a contrast of 17 points.", "The absorption of a small sphere of it in water has no strong, clear peak between 0.5 and 5 eV, but rises to 62 μm² per μm³ by 5 eV. The sphere's plasmon needs ε₁ near −3.5 and a small ε₂.", "From 4.88 eV to 5.27 eV, ε₁ is negative for one polarisation and positive for another. But to count as hyperbolic it has to be larger in size than ε₂ in both, and no such range is 0.05 eV wide. Within that stretch it comes nearest at 5.12 eV, where ε is 0.48 + 7.7i along a, −0.17 + 7.3i along b and −2.5 + 8.1i along c.", "The remaining notes are on the crystal's structure and ground state.", "Another structure of this formula, one built by analogy in space group Pmmn, lies 63 meV per atom below the crystal."]}, "run_times": {"this_property": ["r²SCAN single point with independent-particle optics (4 atoms, 1,232 k-points, 616-point k-mesh for the optics, 48 bands, k·p interpolation between the k-points): 46 s on 4 vCPUs (AMD EPYC)."]}}